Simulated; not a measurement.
{"formula": "MnPd6Cu2", "space_group": "C2/m", "property": "relaxed structure and formation energy", "method": {"name": "r²SCAN", "program": "dft", "known_error": "On magnetic metals in our tests, it missed measured formation enthalpies by 0.08 eV per atom and volumes by 2% on average. Its competing phases and elements may have used any of our builds. Put on one zero, their energies agreed within 0.13 meV per atom in nine of ten, but about one magnetic run in fifty ended in another state."}, "notes": ["A learned potential took the relaxation's first steps, and DFT finished it. No distortion of lower symmetry was looked for, except any that an order of spins or orbitals brings, so the crystal may be unstable against one.", "The hull is built from a list of measured and predicted phases of these elements, in the same method. Most of those were relaxed by a learned potential and then loosely by DFT, which in a few left the potential's cell as it was.", "In our tests the cohesive energies of 22 transition metals missed by 0.4 eV per atom on average, and a compound carries its elements' errors in proportion.", "The states at the Fermi level are averaged over about 0.1 eV.", "A label such as Pd1 counts that element's sites, in the structure's order.", "The formation energy is relative to antiferromagnetic δ-Mn (lower in r²SCAN than its usual form), fcc Pd (ferromagnetic in r²SCAN, unlike the real metal; the moments lower that metal by about 10 meV per Pd atom) and fcc Cu.", "r²SCAN can give a metal moments that are too large, or that the real one lacks, and can choose the wrong order."], "structure": {"cell": {"a": 4.738, "b": 13.529, "c": 4.557, "beta": 117.53}, "sites": [["Mn", "2a", 0, 0, 0], ["Pd", "4i", 0.3184, 0, 0.6601], ["Pd", "8j", 0.1721, 0.3339, 0.8299], ["Cu", "4h", 0, 0.1667, 0.5]], "relaxed_in": "r²SCAN", "before_relaxation": {"source": "a calculated one from the Alexandria database", "space_group": "C2/m", "cell": {"a": 4.82, "b": 13.63, "c": 4.585, "beta": 117.44}, "sites": [["Mn", "2a", 0, 0, 0], ["Pd", "4i", 0.3178, 0, 0.6596], ["Pd", "8j", 0.1737, 0.335, 0.8325], ["Cu", "4h", 0, 0.1673, 0.5]]}}, "values": {"formation_energy_eV_per_atom": -0.137, "energy_above_hull_meV_per_atom": 87, "cohesive_energy_eV_per_atom": 4.09, "band_gap_eV": 0.0, "states_at_fermi_level_per_eV_per_atom": 0.61, "unenhanced_sommerfeld_coefficient_mJ_per_K2_per_mol_of_atoms": 1.44, "density_g_per_cm3": 10.52, "volume_Å3_per_atom": 14.39, "magnetic_order": "antiferromagnetic", "kind_of_order_is_decided_in_this_method": true, "net_moment_μB_per_formula_unit": 0.0, "dimensions_of_bonding": 3, "is_polar": false, "nearest_neighbours_Å": {"Mn–Pd": 2.61, "Pd–Cu": 2.61}, "neighbours": {"Mn": "10 Pd at 2.61 to 2.86 Å", "Pd1": "3 Mn (1 at 2.61, 1 at 2.67 and 1 at 2.86 Å), 2 Cu at 2.62 Å and 5 Pd at 2.68 to 2.76 Å", "Pd2": "4 Cu at 2.61 to 2.82 Å, 1 Mn at 2.64 Å and 5 Pd at 2.65 to 2.76 Å", "Cu": "10 Pd at 2.61 to 2.82 Å"}, "shortest_distances_of_other_pairs_Å": {"Mn–Cu": 3.21, "Cu–Cu": 3.27}, "lowest_mixture_of_other_formulas": [{"formula": "MnPd5", "space_group": "Cmmm", "share_of_atoms": 0.5, "formation_energy_eV_per_atom": -0.261, "structure_is_by_analogy": true}, {"formula": "MnPd6Cu5", "space_group": "P2/m", "share_of_atoms": 0.333, "formation_energy_eV_per_atom": -0.217, "structure_is_from": "OQMD"}, {"formula": "PdCu", "space_group": "Pm-3m", "share_of_atoms": 0.167, "formation_energy_eV_per_atom": -0.124, "structure_is_from": "the Materials Project"}], "energy_above_that_mixture_meV_per_atom": 87}, "notes_on_the_results": {"notes": ["Another structure of this formula, one from Alexandria in space group C2/m too but with its atoms arranged differently, lies 62 meV per atom below the crystal. That structure has a formation energy of −0.199 eV per atom and 14.2 Å³ per atom, and is listed with 9 atoms in its primitive cell. On its own mesh of k-points, that structure's gap is zero in r²SCAN."]}, "run_times": {"relaxation_and_ground_state": ["The learned potential PET-OMat, first guess at the structure, which DFT may not use (9 atoms): 12 s on 4 vCPUs (AMD EPYC).", "r²SCAN single point (9 atoms, 75 k-points, spin-polarised): 19 s on 4 vCPUs (Intel Xeon).", "r²SCAN single point, 12 runs (spin-polarised): from 6 s (9 atoms, 320 k-points, light settings) to 66 s (18 atoms, 432 k-points) on 16 vCPUs, summing to 6.5 min.", "r²SCAN relaxation, 2 runs (spin-polarised, 5 steps): 11 s (9 atoms, 320 k-points) and 26 s (18 atoms, 144 k-points) on 16 vCPUs (AMD EPYC).", "r²SCAN single point with band energies (18 atoms, 432 k-points, bands at 269 k-points, spin-polarised): 3.0 min on 16 vCPUs (Intel Xeon).", "Together these used 2.7 vCPU-hours."]}}